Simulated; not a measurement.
{"fragment": "CH2CNH", "formula": "C2H3N", "face": "Rh(111)", "about": "Part of a network of reactions for the thermal atomic layer deposition of Rh on itself. The slab was cut from the crystal at rev-vdW-DF2's lattice (a = 3.811 Å), and is 6.6 Å thick, with its lowest 50% of atoms held. In rev-vdW-DF2's tests of this slab with Cl, CO and an adatom, a finer k-mesh than the energies' moved an energy of adsorption by up to 0.01 eV (0.6%), a wider cell (where the site was the same) by 0.04 eV (2.1%), and more held layers by 0.06 eV (3.0%), where the percentages are of those energies' mean size. The clean slab has no moment in rev-vdW-DF2, but r²SCAN+rVV10 has a magnetic state that is 3 meV an atom lower, which isn't used.", "method": "Plane-wave PAW DFT. rev-vdW-DF2 made the structures and vibrations, from starts that learned potentials proposed, and r²SCAN+rVV10, optB88-vdW and RPBE are single points on those structures. optB88-vdW is close kin to rev-vdW-DF2, so their agreement shows little, and RPBE has no dispersion, so it binds large fragments too weakly. A star marks what is adsorbed. Each fragment is alone in its cell on a clean face, where a film that grows is crowded and rough. Energies are electronic, with no zero-point energy unless they say so. The slab is Rh64, with its lowest 32 atoms held, in a cell of 1.01 nm² by 22.5 Å, with a dipole correction. Its k-mesh is 2×2 shifted for structures and 3×3 shifted for energies, which are extrapolated from a Gaussian smearing of 0.2 eV. Each energy had a search for lower electronic states. rev-vdW-DF2's also tested for a magnet, and the other methods have spin only where it found one. Free molecules and solids were relaxed in rev-vdW-DF2 too, in cells and meshes of their own, and each method has one cutoff for them and the slab. Atoms count as bonded within 1.22 times the sum of their covalent radii plus 0.1 Å, and hollows of different stacking aren't told apart. Wavenumbers are with the slab held still, so by the reduced mass the stretch of a bond to one of its atoms is too low, by up to about half where that atom is much the lighter.", "search": "The learned potential PET-MAD relaxed 112 starts, which were made by docking it at random sites. It then tried 64 changes to the lowest. Another learned potential relaxed 144 more starts. DFT relaxed 5 of the proposed structures.", "known_errors": ["Against 9 binding energies of H, O and small molecules on Ru, Rh and Ir, derived from measurements, the mean absolute error was 0.33 eV (29% of the mean size) in rev-vdW-DF2, 0.49 (43%) in r²SCAN+rVV10, 0.33 (29%) in optB88-vdW and 0.29 (25%) in RPBE. In rev-vdW-DF2, all of them were too strong. RPBE's error is mostly that of NH₃ and two alkanes, which it binds too weakly or not at all. In rev-vdW-DF2, 7 differences between them of over 0.2 eV (0.61 on average) were 25% off, and 100% had the right sign. So rev-vdW-DF2 missed our pass mark (0.2 eV and 25%, with differences under 50% off and 85% right in sign). Trends between faces are barely tested. No measured case had a halogen, a precursor or a large ligand, or was on Mo or a compound.", "A random 75 early fragments were searched again, about three times as hard and from another seed. In rev-vdW-DF2 that found a state over 0.1 eV lower (3% of a mean formation energy) in 6 of them, by at most 0.8 eV. The larger ones among them had had about 50 to 65 starts on PET-MAD, where later ones have 112."], "adsorption_energy_eV": {"reaction": "CH2CNH(g) → CH2CNH*", "rev-vdW-DF2": -2.39, "r²SCAN+rVV10": -2.7, "optB88-vdW": -2.27, "RPBE": -1.25, "range": "1.45 eV, 67% of their mean size (0.43 eV without RPBE)", "signs": "agree"}, "formation_energy_eV": {"reaction": "2 CH4(g) + NH3(g) → CH2CNH* + 4 H2(g)", "rev-vdW-DF2": 1.92, "r²SCAN+rVV10": 2.07, "optB88-vdW": 1.96, "RPBE": 3.18, "range": "1.26 eV, 55% of their mean size (0.15 eV without RPBE)", "signs": "agree"}, "desorption": {"about": "Whole, by detailed balance with an ideal gas, assuming that every collision sticks with no barrier, on 15 sites a nm². It may react sooner. The adsorbate's atoms vibrate harmonically on a rigid slab, with imaginary modes and those under 50 cm⁻¹ raised to that, which understates the entropy of what is loosely bound.", "°C": [200, 300, 400], "rev-vdW-DF2_zero_point_change_on_adsorbing_eV": 0.07, "free_energy_of_adsorption_at_10_Pa_eV": {"rev-vdW-DF2": [-0.97, -0.68, -0.4], "r²SCAN+rVV10": [-1.29, -1.0, -0.72], "optB88-vdW": [-0.85, -0.56, -0.28], "RPBE": [0.17, 0.46, 0.74]}, "log10_rate_constant_per_s": {"rev-vdW-DF2": [-6.2, -2.0, 1.0], "r²SCAN+rVV10": [-9.6, -4.8, -1.3], "optB88-vdW": [-5.0, -0.9, 1.9], "RPBE": [5.9, 8.1, 9.6], "range": [15.5, 12.9, 10.9], "range_without_RPBE": [4.6, 3.9, 3.2]}}, "in_rev-vdW-DF2": {"bonded": "C to 1 Rh; C to 2 Rh; N to 2 Rh", "bonds_to_the_slab_Å": {"C1–Rh(s)": [2.16], "C4–Rh(s)": [1.97, 2.23], "N5–Rh(s)": [2.12, 2.14]}, "own_bonds_Å": {"C1–H2": 1.1, "C1–H3": 1.1, "C1–C4": 1.45, "C4–N5": 1.36, "N5–H6": 1.03}, "bader_charge_e": -0.36, "bader_charges_e": {"C1": -0.1, "H2": 0.06, "H3": 0.04, "C4": 0.29, "N5": -1.04, "H6": 0.4}, "work_function_eV": {"clean": 5.43, "with_it": 4.77}, "d_band_centre_of_the_bonded_atoms_when_clean_eV": -1.77, "largest_move_of_a_slab_atom_Å": 0.17, "wavenumbers_cm-1": "168 221 267 343 394 431 569 621 674 901 932 1021 1154 1308 1385 2957 3043 3332", "poses_and_their_eV_above_it_on_the_structures_mesh": [["C to 1 Rh; C to 2 Rh; N to 2 Rh", 0.0], ["C to 1 Rh; C to 3 Rh; N to 1 Rh", 0.22], ["C to 1 Rh; C to 3 Rh; N to 1 Rh", 0.23], ["C to 1 Rh; C to 2 Rh; N to 2 Rh", 0.29], ["C to 1 Rh (×2); N to 1 Rh", 0.51]], "structure_Å": "C1 0.00 0.00 2.14; H2 0.09 -1.00 2.58; H3 -0.61 0.69 2.74; C4 1.21 0.54 1.55; N5 1.85 1.72 1.70; H6 1.69 2.30 2.54; Rh(s) -0.78 -0.37 0.17; Rh(s) 1.98 -0.43 0.02; Rh(s) 0.54 2.04 0.03; Rh(s) 3.26 1.98 0.14"}, "run_times": ["a search for a fragment's poses with the learned potential PET-MAD (70 atoms): 360 s on 16 vCPUs (AMD EPYC).", "relaxations with a learned potential, and not DFT (70 atoms): 17 s on one shared H100.", "rev-vdW-DF2 relaxation of a slab, 6 runs (64 to 70 atoms): 27 to 127 s each on 16 vCPUs (AMD EPYC).", "rev-vdW-DF2 single point on a slab, with a search for lower electronic states, 3 runs (64 to 70 atoms): 21 to 349 s each on 16 vCPUs (AMD EPYC).", "r²SCAN+rVV10 single point on a slab, with a search for lower electronic states, 2 runs (64 to 70 atoms): 103 to 239 s each on 16 vCPUs (AMD EPYC).", "optB88-vdW single point on a slab, with a search for lower electronic states, 2 runs (64 to 70 atoms): 43 to 63 s each on 16 vCPUs (AMD EPYC).", "RPBE single point on a slab, with a search for lower electronic states, 2 runs (64 to 70 atoms): 26 to 52 s each on 16 vCPUs (AMD EPYC).", "rev-vdW-DF2 force constants of an adsorbate by finite differences in the DFT code (70 atoms): 596 s on 16 vCPUs (AMD EPYC)."]}